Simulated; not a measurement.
{"step": "CCHC* → CHC* + C*", "face": "Ir(211)", "about": "Part of a network of reactions for the thermal atomic layer deposition of Ir on itself. The slab was cut from the crystal at rev-vdW-DF2's lattice (a = 3.859 Å), and is 8.5 Å thick, with its lowest 50% of atoms held. It has (111) terraces three atoms wide, between (100) steps. In rev-vdW-DF2's tests of this slab with Cl, CO and an adatom, a finer k-mesh than the energies' moved an energy of adsorption by up to 0.008 eV (0.4%), a wider cell (where the site was the same) by 0.009 eV (0.5%), and more held layers by 0.02 eV (1.2%), where the percentages are of those energies' mean size.", "method": "Plane-wave PAW DFT in our DFT code. rev-vdW-DF2 made the structures and vibrations, from starts that learned potentials proposed, and r²SCAN+rVV10, optB88-vdW and RPBE are single points on those structures. optB88-vdW is close kin to rev-vdW-DF2, so their agreement shows little, and RPBE has no dispersion, so it binds large fragments too weakly. A star marks what is adsorbed. Each fragment is alone in its cell on a clean face, where a film that grows is crowded and rough. Energies are electronic, with no zero-point energy unless they say so. The slab is Ir72, with its lowest 36 atoms held, in a cell of 1.09 nm² by 25 Å, with a dipole correction. Its k-mesh is 2×2 shifted for structures and 3×3 shifted for energies, which are extrapolated from a Gaussian smearing of 0.2 eV. Each energy had a search for lower electronic states. rev-vdW-DF2's also tested for a magnet, and the other methods have spin only where it found one. Wavenumbers are with the slab held still, so by the reduced mass the stretch of a bond to one of its atoms is too low, by up to about half where that atom is much the lighter. Reactants and products are each at their lowest found, and apart, from runs that aren't among those timed here. Atoms count as bonded within 1.22 times the sum of their covalent radii plus 0.1 Å, and hollows of different stacking aren't told apart.", "search": "The learned potential PET-MAD began 18 scans and 40 guesses with the bonds half made, and refined the lowest, which it also tried at 24 other places. Another learned potential climbed from 32 copies of the lowest tops. DFT tried 3 of the lowest paths, and a lower one may exist. Moves between sites and conformers are taken to be faster than the step. One calculator jumped between all these structures, which is the likely cause of any warning on its trajectory's energy.", "known_errors": ["Against 15 barriers of small molecules on Ru, Rh, Ir and NiAl, derived from measurements (three are those of functionals that match molecular beams, one of them RPBE), the mean absolute error was 0.41 eV (46% of the mean size) in rev-vdW-DF2, 0.50 (55%) in r²SCAN+rVV10, 0.35 (39%) in optB88-vdW and 0.16 (18%) in RPBE. On average rev-vdW-DF2 put the 7 from the gas 0.56 eV (77%) too low, the 5 splittings on the surface 0.29 eV (31%) too low and the 3 recombinations 0.28 eV (22%) too high. In rev-vdW-DF2, 29 differences between them of over 0.2 eV (0.87 on average) were 58% off, and 86% had the right sign. So rev-vdW-DF2 missed our pass mark (0.2 eV and 25%, with differences under 50% off and 85% right in sign). RPBE met it. Trends between faces are barely tested. No measured case had a halogen, a precursor or a large ligand, or was on Mo or a silicide.", "A random 162 steps were searched again on PET-MAD alone, about three times as hard and from another seed. In rev-vdW-DF2 its top was over 0.1 eV lower (about 14% of a typical barrier) in 24, and that much higher in 11. Only 10 of the lower ones were converged saddles that lead to the products, and those were at most 0.5 eV lower.", "As a test of the program alone, VASP made r²SCAN+rVV10 single points on the same structures for 1099 steps of smaller fragments without spin. Its barriers differed from our DFT code's by a mean 0.004 eV (0.6% of their mean size), and by at most 0.03."], "outcome": "The top is a saddle that was converged on DFT's forces, with a negative curvature along its mode. DFT relaxations from its two sides gave the structures before and after it. Those could stop at 0.05 eV/Å, so either may be a shelf and no true minimum.", "top_above_the_reactants_eV": {"rev-vdW-DF2": 1.23, "r²SCAN+rVV10": 1.31, "optB88-vdW": 1.19, "RPBE": 1.16, "range": "0.15 eV, 12% of their mean size (0.12 eV without RPBE)"}, "reaction_energy_eV": {"rev-vdW-DF2": -0.47, "r²SCAN+rVV10": -0.55, "optB88-vdW": -0.41, "RPBE": -0.46, "range": "0.14 eV, 30% of their mean size (0.14 eV without RPBE)", "signs": "agree"}, "rates": {"about": "By transition-state theory, at kT/h over the highest in free energy of the top and the two sides, with no tunnelling, diffusion or count of equivalent paths. Where two fragments meet, a constant is per site, and is to be multiplied by both coverages. The adsorbate's atoms vibrate harmonically on a rigid slab, with imaginary modes and those under 50 cm⁻¹ raised to that, which understates the entropy of what is loosely bound.", "°C": [200, 300, 400], "forward": {"rev-vdW-DF2_zero_point_change_to_the_top_eV": -0.08, "rev-vdW-DF2_prefactor_over_the_top_at_300_°C_per_s": "1.1e+13", "log10_rate_constant_per_s": {"rev-vdW-DF2": [0.7, 2.9, 4.5], "r²SCAN+rVV10": [-0.1, 2.2, 3.9], "optB88-vdW": [1.2, 3.3, 4.8], "RPBE": [1.5, 3.6, 5.0], "range": [1.6, 1.4, 1.1], "range_without_RPBE": [1.3, 1.1, 0.9]}}, "backward": {"rev-vdW-DF2_zero_point_change_to_the_top_eV": -0.04, "rev-vdW-DF2_prefactor_over_the_top_at_300_°C_per_s": "1.3e+13", "log10_rate_constant_per_s": {"rev-vdW-DF2": [-4.7, -1.5, 0.7], "r²SCAN+rVV10": [-6.4, -3.0, -0.5], "optB88-vdW": [-3.6, -0.6, 1.5], "RPBE": [-3.8, -0.8, 1.3], "range": [2.8, 2.4, 2.0], "range_without_RPBE": [2.8, 2.4, 2.0]}}}, "in_rev-vdW-DF2": {"apart": {"CCHC*": "C to 2 Ir; C to 1 Ir; C to 3 Ir", "C*": "C to 3 Ir", "CHC*": "C to 3 Ir; C to 2 Ir"}, "along_the_path": {"before": {"eV_against_the_top_on_the_structures_mesh": -1.0, "parting_C1–C2_Å": 1.48, "bonded": "C to 3 Ir; C to 1 Ir; C to 2 Ir"}, "top": {"eV_against_the_top_on_the_structures_mesh": 0.0, "parting_C1–C2_Å": 2.23, "bonded": "C to 3 Ir; C to 1 Ir; C to 2 Ir"}, "after": {"eV_against_the_top_on_the_structures_mesh": -0.48, "parting_C1–C2_Å": 3.73, "bonded": "C to 3 Ir; C to 1 Ir; C to 2 Ir"}}, "at_the_top": {"bonds_to_the_slab_Å": {"C1–Ir(s)": [1.96, 2.0, 2.01], "C2–Ir(s)": [2.08], "C4–Ir(s)": [1.89, 2.13]}, "own_bonds_Å": {"C2–H3": 1.09, "C2–C4": 1.35}, "bader_charge_e": -0.76, "bader_charges_e": {"C1": -0.43, "C2": -0.15, "H3": 0.14, "C4": -0.32}, "work_function_eV": {"clean": 5.53, "with_it": 5.34}, "d_band_centre_of_the_bonded_atoms_when_clean_eV": -2.12, "largest_move_of_a_slab_atom_Å": 0.18, "wavenumbers_cm-1": "353i 307 320 406 450 503 516 528 711 842 1384 3156", "structure_Å": "C1 0.00 0.00 0.19; C2 -0.93 -1.58 1.47; H3 -1.10 -0.93 2.33; C4 -0.44 -2.80 1.20; Ir(s) -0.78 -0.83 -1.45; Ir(s) -0.42 1.80 -0.59; Ir(s) 1.79 0.04 -0.62; Ir(s) -2.23 -2.45 0.10; Ir(s) 0.03 -4.28 0.11"}}, "run_times": ["a search for a fragment's poses with the learned potential PET-MAD (76 atoms): 472 s on 16 vCPUs (AMD EPYC).", "a search for a step's saddles with the learned potential PET-MAD (76 atoms): 302 s on 16 vCPUs (AMD EPYC).", "rev-vdW-DF2 search for a saddle and its ends in our DFT code, with the learned potential PET-MAD choosing the steps (76 atoms): 1,830 s on 16 vCPUs (Intel Xeon).", "rev-vdW-DF2 relaxation of a slab in our DFT code (72 atoms): 37 s on 16 vCPUs (AMD EPYC).", "rev-vdW-DF2 single point on a slab in our DFT code, with a search for lower electronic states, 3 runs (72 to 76 atoms): 23 to 490 s each on 16 vCPUs (AMD EPYC, Intel Xeon).", "r²SCAN+rVV10 single point on a slab in our DFT code, with a search for lower electronic states, 2 runs (72 to 76 atoms): 120 to 241 s each on 16 vCPUs (AMD EPYC, Intel Xeon).", "optB88-vdW single point on a slab in our DFT code, with a search for lower electronic states, 2 runs (72 to 76 atoms): 48 to 56 s each on 16 vCPUs (AMD EPYC).", "RPBE single point on a slab in our DFT code, with a search for lower electronic states, 2 runs (72 to 76 atoms): 37 to 59 s each on 16 vCPUs (AMD EPYC).", "searches for saddles and their ends with a learned potential, and not DFT (76 atoms): 18 s on one shared H100.", "rev-vdW-DF2 force constants of an adsorbate by finite differences in our DFT code (76 atoms): 504 s on 16 vCPUs (AMD EPYC)."]}